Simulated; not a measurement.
{"material": "amorphous Hf₅₁Si₄₉ oxynitride with 20% N", "family": "amorphous high-κ oxides", "design": {"base": "Hf", "second": "Si", "second_percent": 49, "third": null, "third_percent": 0, "fourth": null, "fourth_percent": 0, "nitrogen": 20}, "nominal_atomic_percent": {"Hf": 18.1, "N": 12.9, "O": 51.61, "Si": 17.39}, "method": "One cell of this glass, which learned potentials quenched from the melt and DFT then relaxed. One cell's values scatter about the glass's. Springs kept the hot anions from pairing. So fast a quench leaves more disorder than a real glass has, and the composition may really crystallise or unmix. VASP then calculated the cells in r²SCAN+rVV10 at one k-point, without spin. A cell counts as relaxed if no force is over 0.15 eV/Å. A learned potential proposes how the ions follow a strain or a field, and directions in which it slides are pinned. That can leave one cell's modulus a fifth too high. The moduli are Voigt's averages, an upper bound. Neighbours are counted within 1.32 times the cation's usual distance to its three nearest anions, and their means are over the cations. The mean bond length averages each kind of bond's median. The formation energy is from the elements' crystals and molecules, whose runs had their own cutoff and k-meshes, with no correction. The electrons' responses are plain r²SCAN's. The spectrum is of independent electrons on a finer mesh, with the empty bands raised by HSE06's shift. Tauc's line is fitted where α is 30,000 to 200,000 per cm, and no gap is given where it ends well below the cells' lowest transitions. The index is at 633 nm, from ε∞ in a finite field, with that spectrum's dispersion.", "check_against_measurements": {"summary": "Against measurements on dense films and bulk glasses of oxides and oxynitrides, this method's mean error, and its root-mean-square error in a change, were: density 1% low and 5% (45 cases); Young's modulus 18% low and 21% (29 cases); index 1% high and 3% (34 cases); dielectric constant κ 3% low and 37% (76 cases); Tauc gap 13% low and 23% (31 cases, and 1 with no value). Over amorphous materials of all sorts, they were 1% high and 2% for 50 bond lengths, and 1% high and 13% for 53 coordination numbers. No formation energy or thermal conductivity was compared.", "properties": {"density": {"bar": "met", "least_change_taken_as_resolved": "12%"}, "Young's modulus": {"bar": "missed, with an error in a change of 21% (23% among films), against a bar of 11% and 64% for predicting no change", "least_change_taken_as_resolved": "26%"}, "refractive index": {"bar": "missed, with an error in a change of 4.1% among films, against a bar of 3.5% and 19% for predicting no change", "least_change_taken_as_resolved": "7%"}, "dielectric constant κ": {"bar": "missed, with an error in a change of 37% (45% among films), against a bar of 15% and 90% for predicting no change", "least_change_taken_as_resolved": "57%"}, "Tauc gap": {"bar": "missed, with an error in a change of 23%, against a bar of 9% and 39% for predicting no change", "least_change_taken_as_resolved": "26%"}, "mean bond length": {"bar": "missed, with an error in a change of 2.7% among films, against a bar of 2% and 22% for predicting no change", "least_change_taken_as_resolved": "4%"}, "mean coordination number": {"bar": "missed, with an error in a change of 13% (15% among films), against a bar of 10% and 69% for predicting no change", "least_change_taken_as_resolved": "17%"}}}, "atoms_in_the_cell": {"Hf": 19, "N": 14, "O": 53, "Si": 18}, "density_g_per_cm3": 6.529, "youngs_modulus_gpa": 145.456, "mean_coordination": 5.243, "mean_bond_length_angstrom": 1.963, "formation_energy_ev_per_atom": -2.914, "static_dielectric_constant": 12.948, "refractive_index": 1.969, "tauc_gap_ev": 4.861, "bulk_modulus_gpa": 116.564, "shear_modulus_gpa": 56.29, "electronic_dielectric_constant": 3.767, "hse06_gap_between_levels_at_gamma_ev": 4.589, "failures": [], "structure_from_the_learned_potential": {"cubic_cell_side_angstrom": 10.828, "positions_angstrom": {"Hf": [[9.198, 9.95, 5.227], [7.4, 8.986, 8.12], [9.274, 2.919, 5.578], [3.242, 8.71, 3.057], [8.452, 1.049, 8.591], [2.161, 0.398, 0.432], [1.166, 0.676, 8.069], [0.012, 2.767, 10.536], [5.682, 10.196, 5.544], [7.634, 10.049, 2.238], [5.561, 6.85, 4.229], [4.86, 3.56, 4.975], [2.206, 8.535, 6.773], [0.758, 7.123, 4.431], [7.015, 7.298, 0.44], [1.869, 8.33, 10.194], [1.416, 5.655, 1.168], [3.146, 4.736, 9.492], [10.547, 8.786, 1.967]], "N": [[6.297, 1.546, 8.694], [9.732, 10.578, 3.054], [8.723, 5.209, 3.154], [3.641, 10.78, 4.141], [8.762, 8.135, 6.701], [9.747, 7.81, 3.702], [5.69, 4.867, 3.208], [0.242, 3.678, 6.455], [5.553, 3.736, 6.996], [0.202, 7.115, 0.165], [3.39, 9.362, 1.005], [2.016, 10.453, 6.323], [7.433, 6.721, 4.901], [5.482, 8.725, 7.04]], "O": [[7.897, 10.266, 9.497], [6.082, 7.927, 9.445], [0.311, 1.518, 1.383], [10.038, 2.805, 3.452], [1.405, 9.518, 3.677], [10.539, 4.251, 1.241], [4.23, 6.892, 2.61], [7.346, 10.032, 4.294], [0.812, 9.745, 0.61], [2.066, 10.247, 9.327], [2.68, 7.709, 4.989], [6.023, 2.444, 0.358], [4.961, 2.295, 3.491], [0.801, 6.278, 6.267], [9.187, 5.313, 6.325], [4.686, 6.077, 8.338], [4.117, 3.038, 9.64], [5.075, 8.77, 4.131], [4.506, 0.446, 10.462], [7.735, 3.362, 1.897], [2.93, 3.642, 5.303], [7.02, 6.126, 7.463], [1.629, 1.766, 9.946], [5.576, 1.426, 5.965], [2.386, 4.652, 7.716], [4.887, 5.753, 5.748], [0.575, 5.269, 3.33], [2.266, 2.077, 7.285], [3.091, 1.386, 1.858], [2.752, 6.515, 10.528], [0.173, 8.673, 5.963], [7.138, 7.36, 2.548], [7.422, 3.388, 4.604], [1.375, 4.308, 10.338], [10.351, 1.825, 8.717], [1.556, 7.438, 2.42], [3.341, 8.199, 8.544], [8.721, 8.718, 1.151], [8.472, 6.206, 10.518], [7.96, 2.461, 7.055], [8.658, 2.46, 10.351], [10.115, 10.277, 7.718], [5.641, 5.865, 0.64], [9.647, 1.033, 5.503], [7.895, 0.856, 1.328], [3.295, 4.731, 1.508], [7.561, 10.531, 6.781], [5.385, 0.124, 2.156], [6.225, 9.229, 0.776], [0.843, 8.142, 8.294], [9.34, 8.06, 9.022], [1.11, 1.184, 4.003], [10.361, 5.617, 8.632]], "Si": [[8.149, 6.585, 6.37], [2.005, 10.793, 4.65], [7.567, 2.295, 0.733], [4.874, 10.129, 0.79], [5.209, 1.882, 9.908], [10.66, 1.212, 2.967], [4.681, 5.456, 1.887], [10.14, 4.364, 2.801], [10.692, 5.226, 7.057], [10.219, 8.616, 7.595], [1.966, 3.496, 6.616], [7.294, 4.196, 3.197], [4.205, 1.024, 2.947], [8.394, 6.836, 3.524], [5.604, 5.353, 7.173], [6.29, 2.263, 7.199], [9.858, 6.702, 9.827], [4.878, 7.782, 8.33]]}}, "structure_relaxed_by_dft": {"cubic_cell_side_angstrom": 10.791, "positions_angstrom": {"Hf": [[9.174, 9.899, 5.178], [7.392, 8.945, 8.088], [9.241, 2.908, 5.571], [3.228, 8.686, 3.035], [8.445, 1.016, 8.536], [2.136, 0.433, 0.425], [1.164, 0.694, 8.04], [10.783, 2.788, 10.478], [5.651, 10.171, 5.513], [7.581, 10.003, 2.227], [5.517, 6.835, 4.222], [4.895, 3.528, 4.974], [2.232, 8.504, 6.762], [0.765, 7.133, 4.422], [6.996, 7.268, 0.436], [1.88, 8.317, 10.187], [1.404, 5.625, 1.184], [3.144, 4.734, 9.481], [10.497, 8.732, 1.927]], "N": [[6.269, 1.486, 8.664], [9.674, 10.55, 3.04], [8.675, 5.208, 3.131], [3.629, 10.76, 4.129], [8.764, 8.097, 6.656], [9.693, 7.821, 3.716], [5.662, 4.852, 3.189], [0.268, 3.649, 6.425], [5.532, 3.719, 7.02], [0.193, 7.098, 0.18], [3.362, 9.32, 0.979], [2.028, 10.415, 6.312], [7.388, 6.695, 4.894], [5.439, 8.689, 6.996]], "O": [[7.896, 10.208, 9.474], [6.073, 7.902, 9.406], [0.293, 1.533, 1.372], [9.988, 2.802, 3.451], [1.396, 9.473, 3.681], [10.504, 4.236, 1.243], [4.19, 6.857, 2.598], [7.316, 9.988, 4.279], [0.807, 9.731, 0.631], [2.046, 10.225, 9.3], [2.71, 7.684, 4.977], [5.991, 2.458, 0.347], [4.994, 2.289, 3.458], [0.802, 6.264, 6.246], [9.163, 5.268, 6.299], [4.661, 6.065, 8.328], [4.085, 3.02, 9.589], [5.065, 8.759, 4.09], [4.47, 0.448, 10.424], [7.722, 3.324, 1.909], [2.955, 3.625, 5.271], [7.011, 6.115, 7.462], [1.604, 1.789, 9.898], [5.559, 1.448, 5.924], [2.389, 4.649, 7.692], [4.885, 5.726, 5.747], [0.559, 5.272, 3.332], [2.31, 2.069, 7.267], [3.078, 1.4, 1.854], [2.75, 6.507, 10.519], [0.211, 8.647, 5.95], [7.08, 7.351, 2.549], [7.379, 3.396, 4.611], [1.36, 4.318, 10.295], [10.313, 1.846, 8.649], [1.544, 7.423, 2.41], [3.341, 8.198, 8.562], [8.669, 8.653, 1.138], [8.437, 6.149, 10.485], [7.932, 2.446, 7.04], [8.622, 2.454, 10.303], [10.082, 10.236, 7.7], [5.618, 5.837, 0.622], [9.63, 1.022, 5.5], [7.843, 0.831, 1.288], [3.278, 4.69, 1.472], [7.529, 10.479, 6.752], [5.357, 0.098, 2.144], [6.197, 9.187, 0.751], [0.855, 8.103, 8.283], [9.301, 8.011, 8.98], [1.097, 1.183, 3.983], [10.327, 5.576, 8.608]], "Si": [[8.135, 6.553, 6.348], [1.996, 10.764, 4.641], [7.533, 2.284, 0.722], [4.847, 10.084, 0.765], [5.182, 1.873, 9.865], [10.607, 1.214, 2.948], [4.656, 5.428, 1.869], [10.092, 4.36, 2.8], [10.674, 5.19, 7.034], [10.209, 8.573, 7.569], [1.993, 3.481, 6.589], [7.26, 4.182, 3.185], [4.201, 1.035, 2.933], [8.347, 6.836, 3.521], [5.593, 5.335, 7.177], [6.265, 2.248, 7.196], [9.822, 6.662, 9.801], [4.863, 7.763, 8.309]]}}, "run_times": ["melt and quench on the learned potential PET-MAD-S 1.6 (with VASP's single points, to correct its pressure), 6 runs (96 to 104 atoms): 5,054 to 6,719 s each on 4 vCPUs (AMD EPYC).", "r²SCAN+rVV10 relaxation in VASP, 6 runs (96 to 104 atoms): 227 to 620 s each on 16 vCPUs (AMD EPYC, Intel Xeon).", "r²SCAN response to a field in VASP, 4 runs (96 to 104 atoms): 728 to 1,705 s each on 16 vCPUs (AMD EPYC, Intel Xeon).", "r²SCAN+rVV10 force constants in VASP, 4 runs (96 to 104 atoms): 574 to 851 s each on 16 vCPUs (AMD EPYC).", "r²SCAN+rVV10 elastic constants in VASP, 6 runs (96 to 104 atoms): 923 to 1,306 s each on 16 vCPUs (AMD EPYC).", "HSE06 levels in VASP, 4 runs (96 to 104 atoms): 123 to 216 s each on 16 vCPUs (AMD EPYC, Intel Xeon).", "r²SCAN optical spectrum in VASP, 4 runs (96 to 104 atoms): 637 to 769 s each on 16 vCPUs (AMD EPYC)."]}